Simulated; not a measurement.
{"material": "Pnnm CuSe₂(010) on P4₂/mnm TaO₂(100)", "family": "joints between two conductors", "design": {"substrate": "TaO2", "film": "CuSe2", "fit": 1}, "method": "One abrupt interface between two stoichiometric slabs in vacuum, at 0 K, with the film strained to the substrate. Indices are on the axes of each space group's standard setting. Each crystal was relaxed beforehand in r²SCAN+rVV10 in VASP. The learned potential PET-MAD ranked its faces and endings, and with D3 chose the arrangement, and but for magnetic metals and some other magnets set the film's thinning and inner displacements and each slab's far face, which DFT holds as they are. r²SCAN+rVV10 in our DFT code (PAW, 480 eV, dipole correction) relaxed up to 6 Å on each side of the interface, and the same atoms of each slab alone, for up to three pairs of endings. The values are those of the pair with the highest work of separation less the cost of its two cuts, which is the potential's less what the bare slabs gain in DFT.", "check_against_measurements": {"summary": "The works were compared with published values for 30 pairs. The 6 pairs of solid elements, whose values rest on estimated surface energies, were 0.27 J/m² off (root mean square), but the 24 of a metal on a carbide, nitride or boride, mostly measured as liquid drops and then raised by 28% (the median by which the solid metals' calculated surface energies exceed their liquids' measured surface tensions), were 1.3 J/m² too high on average, and their differences hardly beat predicting none (1.15 against 1.26 J/m²). The work functions of 41 faces, nearly all of elements, were 0.31 eV off, and 0.11 eV too low on average. Works between other compounds, and the distance, are unchecked. About a fifth of the library was added after this comparison: most of its magnets, ordered alloys and semimetals, every crystal of over 24 atoms, and those with Pr, Nd or a noble gas.", "properties": {"work of separation": {"bar": "missed, with an error in a change of 1.18 J/m², against a bar of 0.45 and 1.44 for predicting no change", "least_change_taken_as_resolved": "1.45 J/m²"}, "contact potential": {"bar": "missed, with an error in a change of 0.41 eV, against a bar of 0.30 and 0.82 for predicting no change", "least_change_taken_as_resolved": "0.45 eV"}}}, "warnings": ["Nothing tests how far the two crystals would react in time, or whether this interface could be grown. Other faces, endings or oxygen contents can give very different values."], "caution": "Some of these results are doubtful; see the notes after them.", "substrate": {"formula": "TaO2", "space_group": "P4_2/mnm", "lattice_lengths_A": [4.948, 4.948, 2.853], "face": "(100)", "cells_in_the_ending": 1, "outer_planes_before_relaxing": "O, Ta at 1.1 Å, O at 2.1 Å, O at 2.5 Å", "on_the_relaxed_bare_face": "each element's outermost atom lies at a depth of 0.0 Å for O and 1.3 Å for Ta", "bare_work_function_eV": 4.72}, "film": {"formula": "CuSe2", "space_group": "Pnnm", "lattice_lengths_A": [5.006, 6.195, 3.737], "face": "(010)", "cells_in_the_ending": 1, "outer_planes_before_relaxing": "Se, Cu at 0.7 Å, Se at 1.4 Å", "on_the_relaxed_bare_face": "each element's outermost atom lies at a depth of 0.0 Å for Se and 0.9 Å for Cu", "note": "The lattice lengths are the unstrained crystal's, and the bare levels the strained film's.", "bare_work_function_eV": 5.17}, "fit": "3 cells of CuSe₂(010) on 4 of TaO₂(100), with [100] along [010], in 56.5 Å² and 96 atoms; the film is strained by +1.8% and −1.2% in the plane and −0.1% along its normal", "values": {"work_of_separation_J_per_m2": 1.34, "shortest_distance_across_A": 2.35, "contact_potential_eV": 0.46}, "standard_errors": {}, "definitions": {"work_of_separation_J_per_m2": "The energy to part the interface into two relaxed slabs, with the film still strained.", "shortest_distance_across_A": "The shortest distance between an atom of the substrate and one of the film.", "contact_potential_eV": "The film's work function less the substrate's, on the bare faces that join."}, "search": ["the learned potential PET-MAD, with D3's dispersion, relaxed 32 placings, and has a work of separation of 1.41 J/m² for this one", "TaO₂ ends, before relaxing and in one cell of its face, in O, Ta at 1.1 Å, O at 2.1 Å, O at 2.5 Å", "CuSe₂ ends, before relaxing and in one cell of its face, in Se, Cu at 0.7 Å, Se at 1.4 Å"], "other_endings": [], "bonding": "shortest distance across 2.35 Å (Se–Ta, the film's atom first); contacts within 1.17 times their covalent radii and 0.7 Å of both atoms' shortest: Se–Ta 8.9 per nm² at 2.35–2.62 Å", "structure": {"cell_A": [[0.0, 4.948, 0.0], [-11.414, 0.0, 0.0], [0.0, 0.0, 38.4]], "symbols": "O Ta O O Ta O O Ta O O Ta O O Ta O O Ta O O Ta O O Ta O O Ta O O Ta O O Ta O O Ta O O Ta O O Ta O O Ta O O Ta O O Ta O O Ta O O Ta O O Ta O Se Cu Se Se Cu Se Se Cu Se Se Cu Se Se Cu Se Se Cu Se Se Cu Se Se Cu Se Se Cu Se Se Cu Se Se Cu Se Se Cu Se", "substrate_atoms": 60, "positions_from_the_learned_potential_A": [[-7.13, 0.39, 6.97], [-8.56, 4.9, 8.21], [-7.13, 3.62, 8.9], [-8.56, 1.28, 9.56], [-7.13, 2.45, 10.58], [-8.56, 3.62, 11.55], [-7.14, 1.1, 12.01], [-8.56, 0.0, 13.05], [-7.14, 3.81, 14.05], [-8.54, 1.42, 14.53], [-6.96, 2.5, 15.57], [-8.57, 3.53, 16.36], [-7.19, 1.1, 17.03], [-8.67, 4.92, 17.99], [-7.22, 4.08, 18.8], [-4.28, 0.39, 6.97], [-5.7, 4.9, 8.21], [-4.28, 3.62, 8.9], [-5.71, 1.28, 9.56], [-4.28, 2.45, 10.58], [-5.71, 3.62, 11.55], [-4.28, 1.1, 12.01], [-5.71, 0.0, 13.05], [-4.28, 3.81, 14.03], [-5.71, 1.35, 14.51], [-4.34, 2.5, 15.58], [-5.72, 3.65, 16.56], [-4.24, 1.14, 17.06], [-5.72, 0.21, 18.25], [-4.21, 4.1, 18.82], [-1.42, 0.39, 6.97], [-2.85, 4.9, 8.21], [-1.42, 3.62, 8.9], [-2.86, 1.28, 9.56], [-1.43, 2.45, 10.58], [-2.86, 3.62, 11.55], [-1.43, 1.1, 12.01], [-2.85, 0.0, 13.05], [-1.44, 3.79, 13.96], [-2.88, 1.36, 14.5], [-1.57, 2.49, 15.5], [-2.83, 3.69, 16.41], [-1.35, 1.19, 16.98], [-2.77, 0.01, 18.03], [-1.22, 3.99, 18.44], [-9.98, 0.39, 6.97], [-11.41, 4.9, 8.21], [-9.98, 3.62, 8.9], [-0.0, 1.28, 9.56], [-9.99, 2.45, 10.58], [-0.0, 3.62, 11.55], [-9.99, 1.1, 12.01], [0.0, 0.0, 13.05], [-9.97, 3.8, 13.96], [-0.02, 1.42, 14.49], [-9.98, 2.48, 15.5], [-0.01, 3.46, 16.12], [-10.08, 1.14, 16.95], [-0.01, 0.55, 18.41], [-10.21, 3.96, 18.41], [-9.5, 4.56, 31.43], [-11.4, 3.23, 30.52], [-9.49, 1.59, 30.16], [-11.39, 4.15, 28.25], [-9.49, 0.72, 27.62], [-11.39, 2.24, 26.89], [-9.5, 4.69, 25.29], [-11.39, 3.12, 24.51], [-9.5, 1.55, 23.81], [-11.4, 3.77, 22.15], [-9.51, 0.15, 21.85], [-1.87, 1.54, 19.92], [-1.89, 4.56, 31.43], [-3.79, 3.23, 30.52], [-1.88, 1.59, 30.16], [-3.79, 4.15, 28.25], [-1.88, 0.72, 27.62], [-3.78, 2.24, 26.89], [-1.87, 4.69, 25.29], [-3.78, 3.14, 24.53], [-1.88, 1.54, 23.81], [-3.78, 3.83, 22.2], [-1.86, 0.15, 21.85], [-5.71, 1.68, 20.08], [-5.69, 4.56, 31.43], [-7.59, 3.23, 30.52], [-5.69, 1.59, 30.16], [-7.59, 4.15, 28.25], [-5.69, 0.72, 27.62], [-7.59, 2.24, 26.89], [-5.69, 4.71, 25.31], [-7.6, 3.14, 24.53], [-5.69, 1.58, 23.85], [-7.6, 3.83, 22.2], [-5.69, 0.17, 21.91], [-9.47, 1.49, 19.88]], "relaxed_positions_A": [[-7.13, 0.39, 6.97], [-8.56, 4.9, 8.21], [-7.13, 3.62, 8.9], [-8.56, 1.28, 9.56], [-7.13, 2.45, 10.58], [-8.56, 3.62, 11.55], [-7.14, 1.1, 12.01], [-8.56, 0.0, 13.05], [-7.16, 3.84, 14.08], [-8.54, 1.38, 14.51], [-7.02, 2.48, 15.57], [-8.59, 3.59, 16.42], [-7.18, 1.11, 17.04], [-8.66, 4.94, 18.04], [-7.2, 4.12, 18.85], [-4.28, 0.39, 6.97], [-5.7, 4.9, 8.21], [-4.28, 3.62, 8.9], [-5.71, 1.28, 9.56], [-4.28, 2.45, 10.58], [-5.71, 3.62, 11.55], [-4.28, 1.1, 12.01], [-5.71, 0.0, 13.05], [-4.26, 3.84, 14.08], [-5.71, 1.36, 14.49], [-4.42, 2.49, 15.57], [-5.71, 3.62, 16.6], [-4.24, 1.1, 17.04], [-5.71, 0.24, 18.28], [-4.21, 4.11, 18.84], [-1.42, 0.39, 6.97], [-2.85, 4.9, 8.21], [-1.42, 3.62, 8.9], [-2.86, 1.28, 9.56], [-1.43, 2.45, 10.58], [-2.86, 3.62, 11.55], [-1.43, 1.1, 12.01], [-2.85, 0.0, 13.05], [-1.44, 3.77, 13.96], [-2.88, 1.39, 14.52], [-1.49, 2.48, 15.5], [-2.84, 3.56, 16.41], [-1.35, 1.13, 16.94], [-2.76, -0.01, 18.03], [-1.23, 3.95, 18.42], [-9.98, 0.39, 6.97], [-11.41, 4.9, 8.21], [-9.98, 3.62, 8.9], [-0.0, 1.28, 9.56], [-9.99, 2.45, 10.58], [-0.0, 3.62, 11.55], [-9.99, 1.1, 12.01], [0.0, 0.0, 13.05], [-9.98, 3.77, 13.96], [0.0, 1.4, 14.49], [-9.9, 2.48, 15.5], [0.0, 3.45, 16.15], [-10.07, 1.14, 16.95], [0.0, 0.51, 18.39], [-10.19, 3.95, 18.42], [-9.51, 4.61, 31.44], [-11.41, 3.28, 30.54], [-9.51, 1.64, 30.17], [-11.41, 4.2, 28.26], [-9.51, 0.77, 27.63], [-11.41, 2.29, 26.9], [-9.52, 4.72, 25.29], [-11.41, 3.15, 24.51], [-9.5, 1.58, 23.81], [-11.41, 3.74, 22.13], [-9.51, 0.16, 21.85], [-1.9, 1.51, 19.89], [-1.9, 4.61, 31.44], [-3.8, 3.28, 30.54], [-1.9, 1.64, 30.17], [-3.8, 4.2, 28.26], [-1.9, 0.77, 27.63], [-3.8, 2.29, 26.9], [-1.88, 4.72, 25.29], [-3.79, 3.17, 24.58], [-1.9, 1.58, 23.81], [-3.79, 3.78, 22.23], [-1.9, 0.15, 21.85], [-5.71, 1.73, 20.1], [-5.71, 4.61, 31.44], [-7.61, 3.28, 30.54], [-5.7, 1.64, 30.17], [-7.6, 4.2, 28.26], [-5.7, 0.77, 27.63], [-7.6, 2.29, 26.9], [-5.7, 4.75, 25.31], [-7.61, 3.17, 24.58], [-5.7, 1.61, 23.85], [-7.62, 3.78, 22.23], [-5.7, 0.15, 21.88], [-9.53, 1.52, 19.9]], "largest_force_eV_per_A": 0.071}, "notes_on_the_results": {"warnings": ["The joined cell has rearranged, moving an atom of Se in CuSe₂ by 2.2 Å, and another search could end elsewhere.", "The crystals have begun to react or mix, and the values include that. These atoms have lost at least half of their shortest bonds to their own crystal, and are bonded to the other: 2 Se of CuSe₂ (from Cu to Ta) and 1 Se of CuSe₂ (from Se to Ta)."]}, "run_times": ["structure search with the learned potential PET-MAD and D3 (96 atoms): 170 s on 16 vCPUs (Intel Xeon).", "r²SCAN+rVV10 relaxation of a slab in our DFT code, 3 runs (36 to 96 atoms): 57 to 604 s each on 16 vCPUs (AMD EPYC).", "r²SCAN+rVV10 single point of a slab in our DFT code, 3 runs (36 to 96 atoms): 76 to 235 s each on 16 vCPUs (AMD EPYC)."]}